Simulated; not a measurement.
{"formula": "MnCoNiGe", "space_group": "F-43m", "property": "magnetic moments under pressure", "method": {"name": "r²SCAN, from cells of slightly less and more volume with the shape and atoms relaxed, at 0 K", "program": "dft", "known_error": "In our tests of r²SCAN on three strongly magnetic metals, the net moment's fall with pressure was within 12% of the measured one in two of them, but three times too small in YFe₂, and in 29 crystals whose d ln m/d ln V was 1 or more, another meta-GGA found no magnetic order in half, and typically differed by a factor of two in the rest."}, "notes": ["The remaining notes are on the crystal's structure and ground state.", "r²SCAN puts the magnetic metals Cr, Fe and Co too low in energy beside many of their compounds, so one that has been made can seem unstable, most of all where that element is among its competing phases.", "r²SCAN can give a metal moments that are too large, or that the real one lacks, and can choose the wrong order."], "structure": {"cell": {"a": 5.781}, "sites": [["Mn", "4a", 0, 0, 0], ["Co", "4c", 0.25, 0.25, 0.25], ["Ni", "4d", 0.75, 0.75, 0.75], ["Ge", "4b", 0.5, 0.5, 0.5]], "relaxed_in": "r²SCAN", "starting_structure": "a calculated one from the Alexandria database"}, "values": {"log_moment_slope_with_log_volume": 0.33, "hydrostatic_bulk_modulus_GPa": 176}, "ground_state": {"method": "r²SCAN", "program": "dft", "energy_above_hull_meV_per_atom": 13, "magnetic_order": "ferromagnetic"}, "notes_on_the_results": {"notes": ["With 2% less and more volume (steps of 0.02 in ln V), and the shape and atoms relaxed, in the same magnetic order, the pressure changes by +3.68 and −3.37 GPa, which is a bulk modulus of 176 GPa.", "The integral of the spin density's size, which is 1.59 μB per atom, changes by −0.72% when squeezed and by +0.60% when stretched, so d ln m/d ln V is 0.33. The net moment changes by −0.029 and +0.019 μB per formula unit."]}, "run_times": {"this_property": ["r²SCAN relaxation in a fixed cell, 3 runs (4 atoms, 16×16×16 k-mesh, spin-polarised, 1 step): 8 to 10 s each on 16 vCPUs (AMD EPYC), summing to 28 s."]}}